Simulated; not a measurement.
{"series": "The size of Zn on a site in metals", "what_changes": "the host", "about": "These values are gathered from the members' own records, and the series may have further members that aren't given here. A pair of members is compared in the methods that have both. The methods disagree on it if two put it in opposite orders, each by more than any stated margin, and it's otherwise too close to tell if one is within that margin. Signs are counted likewise. A percentage is null where the mean size is within the margin. Agreement between methods doesn't show that they're right.", "quantities": [{"quantity": "the relaxation volume, in Å³", "methods_and_checks": ["Plane-wave PAW DFT, from supercells' stresses, with each method on its own lattice. On about 4×4×4 k-points the main method (PBEsol, or RPBE in Fe, Co and Ni) missed 63 measured volumes of solutes and vacancies in elemental metals by just over 25% of their mean size on average, with every clear sign right, which narrowly fails a mark that was set beforehand. It was worst in iron and for both vacancies that were checked, whose contractions came out about twice the measured ones. No compound was checked. The series' departures from straight lines depend on the k-mesh, and are unsure."], "members": [{"member": "bcc Fe", "RPBE": 4.3, "PBEsol": 1.4}, {"member": "bcc Mo", "PBEsol": -1.7, "r²SCAN": -1.8, "RPBE": -1.3}, {"member": "bcc Nb", "PBEsol": -3.6, "r²SCAN": -3.7}, {"member": "bcc Ta", "PBEsol": -3.2, "r²SCAN": -3.4, "RPBE": -2.9}, {"member": "bcc W", "PBEsol": -1.7, "r²SCAN": -1.7, "RPBE": -1.4}, {"member": "fcc Ag", "note": "In this host even 6×6×6 k-points leave a solute's relaxation volume somewhat uncertain."}, {"member": "fcc Al", "PBEsol": -1.8, "r²SCAN": -1.2, "RPBE": -0.8}, {"member": "fcc Au", "PBEsol": -2.7, "r²SCAN": -3.2, "RPBE": -3.0}, {"member": "fcc Co", "PBEsol": 1.9}, {"member": "fcc Cu", "PBEsol": 1.8, "r²SCAN": 1.9, "RPBE": 2.1}, {"member": "fcc Ir", "PBEsol": -0.6, "r²SCAN": -0.6, "RPBE": -0.3}, {"member": "fcc Ni", "RPBE": 2.2, "PBEsol": 1.9}, {"member": "fcc Pt", "PBEsol": -1.8, "RPBE": -1.6}, {"member": "fcc Rh", "PBEsol": -0.2, "r²SCAN": -0.2, "RPBE": 0.2}, {"member": "hcp Co", "RPBE": 2.3, "PBEsol": 1.9}, {"member": "hcp Ru", "PBEsol": 0.2, "r²SCAN": 0.3, "RPBE": 0.7}, {"member": "hcp Ti", "PBEsol": -3.8, "r²SCAN": -4.0, "RPBE": -3.4}]}]}